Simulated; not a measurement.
{"formula": "CaCuTi(PO4)3", "space_group": "R3c", "property": "band gap", "method": {"name": "HSE06, without phonons or spin–orbit coupling", "program": "dft", "known_error": "In our tests on nine magnetic oxides of copper, HSE06's gap was always wider than the measured one, by 1.4 eV on average."}, "notes": ["HSE06's band edges were sought on its k-mesh, at points where the ground state's bands lie at or near their edges, and where its own levels pointed to a narrower gap. So a place that symmetry doesn't fix is usually taken from those bands, and is only rough.", "Coordinates of k are in the reciprocal axes of the conventional cell.", "The remaining notes are on the crystal's structure and ground state.", "r²SCAN can choose the wrong magnetic order, or give one to a crystal that really has none."], "structure": {"cell": {"a": 8.509, "c": 21.642}, "sites": [["Ca", "6a", 0, 0, -0.0009], ["Cu", "6a", 0, 0, 0.1435], ["Ti", "6a", 0, 0, 0.3506], ["P", "18b", 0.0435, 0.3794, 0.4124], ["O", "18b", 0.0273, 0.209, 0.6866], ["O", "18b", 0.0306, 0.1913, 0.4121], ["O", "18b", 0.1537, 0.4734, 0.471], ["O", "18b", 0.1683, 0.4808, 0.7482]], "relaxed_in": "r²SCAN", "starting_structure": "a calculated one from the Materials Project"}, "values": {"band_gap_eV": 2.21, "gap_type": "indirect", "valence_top_at": "Γ", "conduction_bottom_at": "zone-boundary point k = (0, 0.5, 1)", "least_direct_gap_eV": 2.33, "least_direct_gap_at": "near k = (0, 0.07, 0.91)"}, "ground_state": {"method": "r²SCAN", "program": "dft", "energy_above_hull_meV_per_atom": 48, "band_gap_eV": 0.99, "magnetic_order": "antiferromagnetic"}, "run_times": {"this_property": ["HSE06 single point with band energies (36 atoms, 16 k-points, bands at 3 k-points, spin-polarised): 1.9 min on 16 vCPUs (AMD EPYC)."]}}